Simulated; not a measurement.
{"formula": "Zr6C2O3N", "space_group": "C2/m", "property": "plasma frequency and Fermi velocity", "method": {"name": "r²SCAN", "program": "The DFT code and BoltzTraP2 26.3.1", "known_error": "In our tests on 28 metals, its plasma frequencies missed the measured ones by 13% in the median and were mostly too high, most of all in the magnets Fe and FeSn, at 1.7 and 2.6 times the measured."}, "notes": ["BoltzTraP2 interpolated the bands from 2948 irreducible k-points. The sums over the Fermi surface are at 300 K, without spin–orbit coupling. The plasma frequency is Drude's, unscreened. All electrons are taken to have one mean free path λ, which isn't calculated. Correlations that make electrons heavier are left out."], "structure": {"cell": {"a": 5.663, "b": 9.807, "c": 5.715, "beta": 109.3}, "sites": [["Zr", "4i", 0.241, 0, 0.2286], ["Zr", "8j", 0.2443, 0.3321, 0.2294], ["C", "4g", 0, 0.1666, 0], ["O", "2c", 0, 0, 0.5], ["O", "4h", 0, 0.332, 0.5], ["N", "2b", 0, 0.5, 0]], "relaxed_in": "r²SCAN", "starting_structure": "a calculated one from the Alexandria database"}, "values": {"plasma_frequency_eV": 5.77, "rms_fermi_velocity_1e5_m_per_s": 7.05, "resistivity_times_mean_free_path_1e-16_ohm_m2": 11.2, "lowest_plasma_frequency_eV": 3.6, "highest_plasma_frequency_eV": 6.61, "resistivity_times_mean_free_path_along_best_axis_1e-16_ohm_m2": 8.86, "resistivity_times_mean_free_path_along_worst_axis_1e-16_ohm_m2": 23.8}, "ground_state": {"method": "r²SCAN", "program": "dft", "energy_above_hull_meV_per_atom": 66, "magnetic_order": "none"}, "notes_on_the_results": {"notes": ["The plasma frequency is 6.61 eV along b, 6.58 along a and 3.60 normal to the ab plane, with a root mean square of 5.77. On their own k-mesh, these sums have 0.32 states per eV and atom at the Fermi level.", "The resistivity times λ is 8.86 × 10⁻¹⁶ Ω m² along a, 8.94 along b and 23.8 normal to the ab plane, with a harmonic mean of 11.2."]}, "run_times": {"this_property": ["r²SCAN single point with band energies, 8 runs (12 atoms, 288 k-points): from 9 s (bands at 150 k-points) to 38 s (bands at 1,474 k-points) on 16 vCPUs (AMD EPYC), summing to 3.0 min.", "BoltzTraP2, band interpolation and Boltzmann transport, 4 runs (12 atoms, 7 bands): from 7 s (150 irreducible k-points) to 42 s (2,948 irreducible k-points) on 4 vCPUs (AMD EPYC), summing to 68 s.", "Together these used 53 vCPU-minutes."]}}